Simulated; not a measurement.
{"formula": "Ba6NiRh", "space_group": "R-3", "property": "orbital make-up of the electronic states", "method": {"name": "r²SCAN, with Löwdin's projections of the states", "program": "our DFT code", "known_error": "In our tests on 61 crystals, our DFT code and VASP agreed within 0.05 eV on a centre and 1 point on a share nine times in ten, but another choice of orbitals often changes a share by 10 to 60% of itself, and typically moves a centre by 0.1 eV, or by 0.3 for an early metal's d and 0.7 for a metal's p."}, "notes": ["Our DFT code projects the states on free atoms' orbitals, made orthogonal by Löwdin's method, and our own script averages over energy, so counts and shares are approximate.", "The remaining notes are on the crystal's structure and ground state.", "r²SCAN can give a metal moments that are too large, or that the real one lacks, and can choose the wrong order."], "caution": "Some of these results are doubtful; see the notes after them.", "values": {"filled_shells": null, "shares_at_the_fermi_level_percent": null}, "structure": {"cell": {"a": 7.709, "c": 22.139}, "sites": [["Ba", "18f", 0.0032, 0.3511, 0.2491], ["Ni", "3a", 0, 0, 0], ["Rh", "3b", 0, 0, 0.5]], "relaxed_in": "r²SCAN", "starting_structure": "a calculated one from the Alexandria database"}, "ground_state": {"method": "r²SCAN", "program": "our DFT code", "energy_above_hull_meV_per_atom": 69, "magnetic_order": "ferromagnetic", "kind_of_order_is_decided_in_this_method": false}, "notes_on_the_results": {"notes": ["A run for this analysis departs from the ground state's: a moment differs by 1.04 μB. So one of the two isn't converged, or they are in different states. For that reason its figures, which follow, don't count as the crystal's values. Filled states per atom, of the shells that this analysis covers, with their centre, and in brackets their mean energies around the 10% and the 90% mark: Ba 5p, 6.0 electrons at −14.24 eV (−14.46 to −14.05); Ni 3d, 9.2 electrons at −1.28 eV (−1.44 to −1.12); Rh 4d, 9.1 electrons at −1.83 eV (−1.96 to −1.46). Energies are from the Fermi level, and states are counted down to −12 eV, or −17 for Ba 5p. A shell may have gaps between its marks, and a little weight in a distant band can pull either one far out.", "A run for this analysis departs from the ground state's: a moment differs by 1.04 μB. So one of the two isn't converged, or they are in different states. For that reason its figures, which follow, don't count as the crystal's values. States at the Fermi level, per eV and per atom of each element: Ba 5d 0.519, Ni 3d 0.124 and Rh 4d 0.086. So the states there are 72% Ba 5d, 3% Ni 3d, 2% Rh 4d and 23% in other orbitals. The d shell of Ba is wide enough to take in part of its neighbours' states, so its share can be too high. All the states, of both spins, per eV and atom: 0.539 at the Fermi level. Below it they average 0.764 over 0.3 eV and 1.464 over 1.5 eV, and above it 0.960 and 1.437. Averaged over about 0.1 eV, the curve that gives those means has 1.122 at its own Fermi level, so the figures at the Fermi level depend much on how the states are smeared and sampled. Within 1.5 eV of the Fermi level, and averaged over about 0.1 eV, that density is highest (5.18) at −1.30 eV, and stays above half of that from −1.38 to −1.18 eV. It is lowest (0.54) at −0.25 eV.", "The remaining notes are on the crystal's structure and ground state.", "The magnetic order is undecided, since the lowest states are too close to rank with confidence."]}, "run_times": {"this_property": ["Our DFT code, r²SCAN single point with density of states, 8 runs (8 atoms, 11×11×11 k-mesh for the density of states, spin-polarised): from 3.0 min (6×6×6 k-mesh) to 15 min (9×9×9 k-mesh) on 16 vCPUs (Intel Xeon), summing to 62 min.", "Of these, the runs added for the analysis of the shells (methods run: r²SCAN) used 9.4 vCPU-hours.", "Of these, the runs added for the analysis of the Fermi level (methods run: r²SCAN) used 7.1 vCPU-hours.", "A calculation may also rest on runs that weren't added for it."]}}